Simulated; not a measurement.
{"formula": "Rb2RuBr2Cl4", "space_group": "I4/mmm", "property": "effective masses", "method": {"name": "r²SCAN+rVV10 without spin–orbit coupling or phonons, as the bare bands' conductivity masses, averaged over each edge's carriers at 300 K", "program": "The DFT code and BoltzTraP2 26.3.1"}, "notes": ["A carrier's mass is the harmonic mean over directions.", "The distance to the next band is the least at one k-point, among the states within 0.1 eV of the edge.", "The masses are averaged over magnetic domains.", "The moments are held in their order, which a real crystal may have lost at 300 K. Another order, even of nearly the same energy, can halve or double a heavy mass.", "The remaining notes are on the crystal's structure and ground state.", "Without a U, the gap in r²SCAN+rVV10 of a compound with moments on an open d shell can be several times too narrow.", "r²SCAN+rVV10 can choose the wrong magnetic order, or give one to a crystal that really has none."], "caution": "Some of these results are doubtful; see the notes after them.", "structure": {"cell": {"a": 7.066, "c": 10.043}, "sites": [["Rb", "4d", 0, 0.5, 0.25], ["Ru", "2a", 0, 0, 0], ["Br", "4e", 0, 0, 0.2488], ["Cl", "8h", 0.2335, 0.2335, 0]], "relaxed_in": "r²SCAN+rVV10", "starting_structure": "a calculated one from the Alexandria database"}, "values": {"electron_mass_mₑ": 3.4, "electron_masses_by_direction_mₑ": {"in the ab plane": 3.6, "along c": 3.1}, "electron_density_of_states_mass_mₑ": 3.9, "effective_density_of_conduction_states_at_300_K_per_cm3": 1.9e+20, "distance_to_the_next_conduction_band_of_its_spin_eV": 0.01, "hole_mass_mₑ": 3.9, "hole_masses_by_direction_mₑ": {"in the ab plane": 4.3, "along c": 3.2}, "hole_density_of_states_mass_mₑ": 3.9, "effective_density_of_valence_states_at_300_K_per_cm3": 1.9e+20, "distance_to_the_next_valence_band_of_its_spin_eV": 0.52}, "ground_state": {"method": "r²SCAN+rVV10", "program": "dft", "energy_above_hull_meV_per_atom": 3, "magnetic_order": "antiferromagnetic"}, "notes_on_the_results": {"notes": ["The gap of these bands, 0.28 eV, is well under HSE06's, 1.59, so their edges may be other states than the real ones, or have other shapes.", "The magnetic cell is twice as large as the crystal's primitive cell. That folds the bands, so the next band can be the same one, brought from another wavevector.", "The remaining notes are on the crystal's structure and ground state.", "The ground state leaves out spin–orbit coupling, which is strong on Ru, and can change or remove the moments, and with them the order and any gap."], "on_the_method": {"known_error": "We have no test on magnets or on bands as narrow as its electrons' and holes', whose masses depend strongly on the functional, and whose real carriers often hop as small polarons."}}, "run_times": {"this_property": ["r²SCAN+rVV10 single point with band energies, 5 runs (18 atoms, 108 k-points, spin-polarised): from 21 s (bands at 34 k-points) to 2.1 min (bands at 320 k-points) on 16 vCPUs, summing to 5.8 min.", "BoltzTraP2, band interpolation and Boltzmann transport (18 atoms, 6 bands, 416 irreducible k-points): 3 s on 4 vCPUs (AMD EPYC).", "Together these used 92 vCPU-minutes."]}}